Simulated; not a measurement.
{"formula": "Ba2B10O17", "space_group": "P-1", "property": "the gap in a hybrid whose share of exact exchange follows the crystal's screening", "method": {"name": "a dielectric-dependent hybrid, starting from the crystal as relaxed in r²SCAN", "program": "dft", "run_in": "DD-r²SCANH with spin–orbit coupling", "in_general": "DD-r²SCANH is r²SCAN with a share 1/ε∞ of exact exchange at every range. Elements beyond Ni bring spin–orbit coupling, except beside some lanthanides. Zero-point motion, narrowing wide gaps by up to 1 eV, is omitted. Allowing for both, over 39 solids (Riemelmoser et al., 2026, Nat. Commun. 17, 8323) its mean error was 0.1 eV for gaps under 4.5 eV and 0.4 above. HSE06 rivals it only below 2 eV. The DFT code gives the permittivity and the levels, and our own scripts find the band edges among them.", "caveats": ["This hybrid has no fitted number, but its authors chose r²SCAN as its base by agreement with measured band gaps, and this crystal may have been among those compared."]}, "notes": ["The DFT code calculated the crystal as relaxed in r²SCAN, with no atom moved, in the dielectric-dependent hybrid DD-r²SCANH, which here is r²SCAN with 37.0% exact exchange at every range."], "values": {"band_gap_by_DD-r²SCANH_in_eV": 9.8, "excess_of_the_least_direct_gap_over_the_band_gap_by_DD-r²SCANH_in_eV": 0.09, "electronic_permittivity_by_r²SCAN": 2.7}, "structure": {"cell": {"a": 6.732, "b": 9.926, "c": 10.116, "alpha": 76.09, "beta": 82.74, "gamma": 72.88}, "sites": [["Ba", "2i", 0.2279, 0.4775, 0.2097], ["Ba", "2i", 0.2477, 0.0219, 0.278], ["B", "2i", 0.0142, 0.7686, 0.4742], ["B", "2i", 0.1356, 0.2497, 0.9798], ["B", "2i", 0.2164, 0.7069, 0.8839], ["B", "2i", 0.2365, 0.5045, 0.5308], ["B", "2i", 0.247, 0.1071, 0.6979], ["B", "2i", 0.2698, 0.9905, 0.9532], ["B", "2i", 0.2727, 0.7991, 0.6299], ["B", "2i", 0.3008, 0.3894, 0.7828], ["B", "2i", 0.3577, 0.2436, 0.4765], ["B", "2i", 0.5038, 0.729, 0.0108], ["O", "2i", 0.0509, 0.1337, 0.6602], ["O", "2i", 0.0706, 0.6654, 0.9774], ["O", "2i", 0.1343, 0.0976, 0.0087], ["O", "2i", 0.121, 0.6242, 0.4482], ["O", "2i", 0.1603, 0.3117, 0.8327], ["O", "2i", 0.1564, 0.7767, 0.7538], ["O", "2i", 0.1668, 0.2311, 0.4301], ["O", "2i", 0.1674, 0.8293, 0.5153], ["O", "2i", 0.2491, 0.498, 0.6675], ["O", "2i", 0.2949, 0.2629, 0.0552], ["O", "2i", 0.3216, 0.0087, 0.8155], ["O", "2i", 0.3642, 0.8659, 0.0396], ["O", "2i", 0.3462, 0.3953, 0.4693], ["O", "2i", 0.3976, 0.1577, 0.6145], ["O", "2i", 0.4157, 0.6702, 0.9194], ["O", "2i", 0.4742, 0.8022, 0.6258], ["O", "2i", 0.469, 0.374, 0.8519]], "relaxed_in": "r²SCAN", "starting_structure": "a measured one from the Crystallography Open Database"}, "notes_on_the_results": {"notes": ["That share is the inverse of the electronic permittivity, which by perturbation theory in r²SCAN is 2.70, the mean of the principal values 2.58, 2.70 and 2.83.", "Band gap in DD-r²SCANH, with spin–orbit coupling: 9.80 eV, indirect, from the zone-boundary point k = (0.5, 0, 0) to Γ. The least direct gap is 9.89 eV, at Γ. Without the coupling the band gap is the same. The change that the coupling makes was found on a coarser k-mesh. Here k is in the reciprocal axes of the conventional cell."]}, "run_times": {"this_calculation": ["r²SCAN DFPT permittivity and Born charges with their ground state (58 atoms, 18 k-points, further k-points of its own for the field's response): 73 s on 16 vCPUs (AMD EPYC).", "r²SCAN-based global hybrid single point with band energies (58 atoms, 12 k-points, bands at 7 k-points): 9.2 min on 32 vCPUs (Intel Xeon).", "r²SCAN-based global hybrid single point with band energies (58 atoms, 8 k-points, bands at 5 k-points): 7.2 min on 16 vCPUs (AMD EPYC).", "r²SCAN+SOC single point with band energies (58 atoms, 12 k-points, with a search for the band edges over many further k-points): 66 s on 16 vCPUs (AMD EPYC).", "r²SCAN-based global hybrid+SOC single point (58 atoms, 8 k-points): 62 min on 32 vCPUs (Intel Xeon).", "Together these used 41 vCPU-hours."]}}